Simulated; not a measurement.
{"formula": "CaZn2Ge2", "space_group": "I4/mmm", "property": "surface energy and work function", "of": {"face": "(1 1 2)", "termination": "Ge, with CaZn2 at 0.61 Å beneath it as cut"}, "method": {"name": "r²SCAN on a slab", "program": "dft", "known_error": "In our r²SCAN tests, work functions were 0.2 eV too low on average and up to 0.7 (37 faces of 16 crystals), and five elements' mean surface energies within 21% of measurement; compounds' are untested."}, "notes": ["The surface stress is rough: in our test on one face of a metal, it went from 0.8 to 1.9 N/m with the mesh and the thickness.", "The cut breaks 10.9 Ca–Ge (3.26 Å), 10.9 Ca–Zn (3.39 Å) and 10.9 Zn–Ge (2.55 Å) bonds per nm², besides 5.5 Zn–Zn (3.01 Å) contacts, for the two new faces together.", "The slab is bare and stoichiometric. A learned potential (PET-OMat) chose its cut and starting positions, from which r²SCAN relaxed it, with its middle held. A reconstruction may have been missed, and no other thickness was tried.", "The remaining notes are on the crystal's structure and ground state.", "A real form can lie above another if it is made at high pressure or temperature. DFT can also misrank two forms, as r²SCAN puts rutile above anatase, and hcp Co above bcc."], "caution": "Some of these results are doubtful; see the notes after them.", "values": {"surface_energy_J_per_m2": 0.64, "work_function_eV": 4.17, "tensile_surface_stress_averaged_over_directions_N_per_m": 2.7, "outer_atoms_move_out_from_slab_middle_A": {"Ge": 0.03}}, "structure": {"cell": {"a": 4.259, "c": 10.576}, "sites": [["Ca", "2a", 0, 0, 0], ["Zn", "4d", 0, 0.5, 0.25], ["Ge", "4e", 0, 0, 0.3827]], "relaxed_in": "r²SCAN", "starting_structure": "a measured one from the Crystallography Open Database", "slab": {"atoms": 30, "thickness_A": 15.7, "surface_cell": {"a": 6.02, "b": 6.09, "gamma": 90.0}}}, "ground_state": {"method": "r²SCAN", "program": "dft", "energy_above_hull_meV_per_atom": 23, "magnetic_order": "none"}, "notes_on_the_results": {"notes": ["Relaxed in a learned potential, the crystal itself gains a little by distorting, which may have lowered this surface energy by up to 0.05 J/m².", "The remaining notes are on the crystal's structure and ground state.", "Another structure of this formula, one from Alexandria in space group P4/nmm, lies 6 meV per atom below the crystal."]}, "run_times": {"this_property": ["The learned potential PET-OMat, first guess at the structure, which DFT may not use (5 atoms): 7 s on 4 vCPUs (Intel Xeon).", "The learned potential PET-OMat, screening and relaxations of candidate slabs, 4 runs (at most 112 atoms): from 44 s (1 face) to 3.1 min (12 faces) on 16 vCPUs (Intel Xeon), summing to 5.5 min.", "r²SCAN relaxation in a fixed cell, 4 runs (cell with vacuum): from 33 s (30 atoms, 45 k-points, 4 steps) to 70 s (40 atoms, 36 k-points, 5 steps) on 16 vCPUs (AMD EPYC), summing to 3.4 min.", "r²SCAN single point, 6 runs: from 23 s (10 atoms, 1,183 k-points) to 60 s (20 atoms, 169 k-points, cell with vacuum) on 16 vCPUs (AMD EPYC), summing to 4.0 min.", "r²SCAN single point, 2 runs (5 atoms): 53 s (2,873 k-points) and 71 s (2,025 k-points) on 4 vCPUs (AMD EPYC).", "Together these used 3.6 vCPU-hours.", "These runs were for 4 cuts of its faces together."]}}